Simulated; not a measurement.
{"formula": "RbAgNpS3", "space_group": "Cmcm", "property": "effective masses", "method": {"name": "r²SCAN+rVV10 without spin–orbit coupling or phonons, as the bare bands' conductivity masses, averaged over each edge's carriers at 300 K", "program": "The DFT code and BoltzTraP2 26.3.1", "known_error": "We have no test on magnets or on bands as narrow as its electrons', whose masses depend strongly on the functional, and whose real carriers often hop as small polarons."}, "notes": ["A carrier's mass is the harmonic mean over directions.", "The distance to the next band is the least at one k-point, among the states within 0.1 eV of the edge.", "A density-of-states mass is that of one band with both spins which would hold as many carriers.", "The moments are held in their order, which a real crystal may have lost at 300 K. Another order, even of nearly the same energy, can halve or double a heavy mass.", "Values are capped at 50 mₑ. A heavier mass is only rough, and the interpolation's noise can make it far too light.", "In reality an actinide's 5f bands are much changed by spin–orbit coupling and by correlation, which are left out, so the figures for any edge that is made of them are only a rough guide.", "Coordinates of k are in the reciprocal axes of the conventional cell.", "The remaining notes are on the crystal's structure and ground state.", "A partly filled 5f shell has several states in r²SCAN, and a calculation can end in one that is up to 0.1 eV per atom above the lowest, with another gap and another ranking of the magnetic orders.", "The ground state's moments on neptunium are the spins alone, without the orbital moments that spin–orbit coupling brings. The real moments on neptunium, and their order, may be quite different, or they may vanish.", "r²SCAN puts the filled 5f levels of neptunium too high and the empty ones too low, so the real gap may be much wider than r²SCAN's.", "With spin–orbit coupling a gap in r²SCAN+rVV10 is usually too narrow, so it needn't be nearer the real one than the gap without.", "r²SCAN+rVV10 can choose the wrong magnetic order, or give one to a crystal that really has none."], "caution": "Some of these results are doubtful; see the notes after them.", "structure": {"cell": {"a": 4.092, "b": 14.33, "c": 10.448}, "sites": [["Rb", "4c", 0, 0.259, 0.25], ["Ag", "4c", 0, 0.5456, 0.25], ["Np", "4a", 0, 0, 0], ["S", "4c", 0, 0.9407, 0.25], ["S", "8f", 0, 0.3766, 0.5393]], "relaxed_in": "r²SCAN+rVV10", "starting_structure": "a calculated one from the Open Quantum Materials Database"}, "values": {"electron_mass_mₑ": 4.4, "electron_masses_by_direction_mₑ": {"along a": 3.0, "along c": 3.0, "along b": "over 50"}, "electron_density_of_states_mass_mₑ": 7.0, "effective_density_of_conduction_states_at_300_K_per_cm3": 4.7e+20, "conduction_bottom_at": "near k = (0.41, 0, 0)", "distance_to_the_next_conduction_band_of_its_spin_eV": 0.0, "distance_to_the_conduction_bottom_of_the_other_spin_eV": 0.81, "hole_mass_mₑ": 2.9, "hole_masses_by_direction_mₑ": {"along a": 1.9, "along c": 2.2, "along b": 19}, "hole_density_of_states_mass_mₑ": 5.0, "effective_density_of_valence_states_at_300_K_per_cm3": 2.8e+20, "valence_top_at": "near k = (0.44, 1, 0)", "distance_to_the_next_valence_band_of_its_spin_eV": 0.0, "distance_to_the_valence_top_of_the_other_spin_eV": 0.41}, "ground_state": {"method": "r²SCAN+rVV10", "program": "dft", "energy_above_hull_meV_per_atom": 0, "magnetic_order": "ferromagnetic", "kind_of_order_is_decided_in_this_method": false}, "notes_on_the_results": {"notes": ["Electrons, whose edge lies at a point near k = (0.41, 0, 0): 3.03 mₑ along a, 3.03 along c and 58 along b, with a harmonic mean of 4.43. Their density-of-states mass, that of one band with both spins which would hold as many carriers as all their valleys do, is 7.02 mₑ. At the edge's own wavevector, the next band of its spin lies 0.04 eV higher. Among the states within 0.1 eV of the edge, that vertical distance falls to zero. The other spin's edge lies about 0.81 eV higher.", "HSE06 puts the conduction bottom at zone-boundary point k = (0.5, 0.5, 0), so the electrons' masses may differ from these.", "HSE06 puts the valence top at zone-boundary point k = (0.5, 0.5, 0), so the holes' masses may differ from these.", "The gap of these bands, 0.93 eV, is well under HSE06's, 2.02, so their edges may be other states than the real ones, or have other shapes.", "The remaining notes are on the crystal's structure and ground state.", "The magnetic order is undecided, since the lowest states are too close to rank with confidence."]}, "run_times": {"this_property": ["r²SCAN+rVV10 single point with band energies, 7 runs (12 atoms, 144 k-points, spin-polarised): from 2.5 min (bands at 108 k-points) to 6.3 min (bands at 224 k-points) on 16 vCPUs, summing to 29 min.", "BoltzTraP2, band interpolation and Boltzmann transport (12 atoms, 14 bands, 603 irreducible k-points): 22 s on 4 vCPUs (AMD EPYC).", "Together these used 7.7 vCPU-hours."]}}